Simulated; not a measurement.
{"formula": "La6FeBi2", "space_group": "P-62m", "property": "electric field gradients and quadrupole couplings", "method": {"name": "r²SCAN+rVV10", "program": "dft", "known_error": "In our tests on 74 crystals, none a known magnet or with a U, 83 quadrupole couplings lay typically 10% from the measured ones, but small ones can be far off, and in four salts with nearly degenerate d orbitals Fe's Mössbauer splittings were mostly 1.6 to 3 times too large."}, "notes": ["The gradients are for atoms at rest. Vzz is the tensor's principal value of largest size. A coupling is the size of eQVzz/h, for the isotope's tabulated quadrupole moment Q (Stone, IAEA, INDC(NDS)-0833, 2021, and for Bi arXiv:2503.19488). A site's number counts its element's sites in the structure's order. The gradients are calculated with harder PAW data than usual, which can change the gradients at elements other than Bi by about a tenth.", "Spin–orbit coupling is left out, which can move the gradients at and beside Bi. In our tests it moved some heavy elements' by next to nothing, and Bi's in Bi₂Se₃ by over half.", "The remaining notes are on the crystal's structure and ground state.", "r²SCAN puts the magnetic metals Cr, Fe and Co too low in energy beside many of their compounds, so one that has been made can seem unstable, most of all where that element is among its competing phases.", "A non-collinear magnetic order, of which none was calculated, may be lower.", "r²SCAN+rVV10 can give a metal moments that are too large, or that the real one lacks, and can choose the wrong order."], "caution": "Some of these results are doubtful; see the notes after them.", "values": {"sites": {"La1": {"Vzz_1e21_V_per_m2": 6.69, "asymmetry": 0.54, "isotope": "139La", "quadrupole_coupling_size_MHz": 33.3, "highest_NQR_line_MHz": 6.93}, "La2": {"Vzz_1e21_V_per_m2": -5.84, "asymmetry": 0.85, "isotope": "139La", "quadrupole_coupling_size_MHz": 29.1, "highest_NQR_line_MHz": 5.75}, "Fe": {"Vzz_1e21_V_per_m2": -6.41, "asymmetry": 0.12}, "Bi": {"Vzz_1e21_V_per_m2": -4.57, "asymmetry": 0.48, "Vzz_axis": "along c", "isotope": "209Bi", "quadrupole_coupling_size_MHz": 46.6, "highest_NQR_line_MHz": 7.62}}}, "structure": {"cell": {"a": 8.52, "c": 4.585}, "sites": [["La", "3f", 0.4184, 0, 0], ["La", "3g", 0.7761, 0, 0.5], ["Fe", "1a", 0, 0, 0], ["Bi", "2d", "1/3", "2/3", 0.5]], "relaxed_in": "r²SCAN+rVV10", "starting_structure": "a guess, made by putting other elements into another crystal's structure, and relaxing or resizing it with learned potentials"}, "ground_state": {"method": "r²SCAN+rVV10", "program": "dft", "energy_above_hull_meV_per_atom": 88, "magnetic_order": "antiferromagnetic"}, "notes_on_the_results": {"notes": ["By Löwdin's projections, Bi's p orbital along the axis of Vzz holds 1.27 electrons, and the two across it 1.23 each on average. These counts move charge from anions to cations, so they compare only between sites with like neighbours, and to about 0.03 electron. In our tests an imbalance of under 0.2 electron followed the gradient poorly.", "At La1, La2 and Fe, a coarser mesh of k-points may change the gradient by up to a quarter, or by 0.04 × 10²¹ V/m² where it is small.", "The gradients are those of the magnetic state, whose order, uneven filling of the orbitals or slight distortion can give a site a gradient or an asymmetry that the structure's symmetry forbids. Where it makes a site's atoms differ, the largest is given. Vzz runs from +6.00 to +6.69 at La1 and from −5.84 to +5.48 at La2. An NQR line leaves out the hyperfine field of that order, which would split it.", "Where the asymmetry is near 1, Vzz's sign and axis say little.", "The remaining notes are on the crystal's structure and ground state.", "In its magnetic order, a distortion shifts atoms by up to 0.03 Å, which is averaged out in the structure that is given."]}, "run_times": {"this_property": ["r²SCAN+rVV10 single point with electric field gradients, 2 runs (18 atoms, spin-polarised, 800 eV cutoff): 6.1 min (384 k-points) and 6.1 min (180 k-points) on 16 vCPUs (AMD EPYC).", "r²SCAN+rVV10 single point (18 atoms, 216 k-points, spin-polarised): 7.4 min on 16 vCPUs (Intel Xeon).", "Together these used 5.2 vCPU-hours."]}}